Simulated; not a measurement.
{"formula": "Sm9Ga4", "space_group": "I4/m", "property": "magnetic ground state among collinear orders", "method": {"name": "r²SCAN", "program": "our DFT code", "known_error": "On metals with no moment on V to Ni or in an f shell in our tests, it told rightly whether a magnet has a net moment or is an antiferromagnet in 4 of 7, gave moments to 7 of 18 that have no magnetic order, and made weak magnets' moments several times too large. Its competing phases and elements may have used one too. Put on one zero, their energies agreed within 0.13 meV per atom in nine of ten, but about one magnetic run in fifty ended in another state."}, "notes": ["Sm is calculated as trivalent, with its 4f electrons held in the core, so their moment and levels are left out. Its PAW file is pslibrary's, regenerated with an added f projector that was set by agreement with VASP."], "values": {"magnetic_order_without_4f_moments": "none", "kind_of_order_is_decided_in_this_method": true, "net_moment_without_4f_moments_μB_per_formula_unit": 0.0}, "structure": {"cell": {"a": 11.911, "c": 5.097}, "sites": [["Sm", "2a", 0, 0, 0], ["Sm", "8h", 0.093, 0.373, 0], ["Sm", "8h", 0.3158, 0.6127, 0], ["Ga", "8h", 0.1134, 0.7689, 0]], "relaxed_in": "r²SCAN", "starting_structure": "a measured one from the Crystallography Open Database"}, "ground_state": {"method": "r²SCAN", "program": "our DFT code", "energy_above_hull_meV_per_atom": 2}, "notes_on_the_results": {"notes": ["No lower state came from starting with parallel or opposed spins. The first, coarse run had moments, which died in the relaxation."]}}